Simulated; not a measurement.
{"formula": "C12H26O2", "space_group": "P2_1/c", "property": "spin–orbit splittings at the band edges", "method": {"name": "r²SCAN with spin–orbit coupling", "program": "dft", "known_error": "In our tests on 11 semiconductors with no atom heavier than tellurium, r²SCAN's split-off energies were typically 5% under the measured ones (in Carrier and Wei, arXiv:cond-mat/0403409), while its gaps are usually too narrow, and its spin splittings have had only one test against measurement (Sakano et al., arXiv:1205.3005)."}, "notes": ["The bands, and so the gap, were made self-consistent with spin–orbit coupling, with no atom moved.", "The crystal has an inversion, which with time reversal keeps every level twofold, so no band's spins are split.", "Coordinates of k are in the reciprocal axes of the conventional cell.", "The remaining notes are on the crystal's structure and ground state.", "In a crystal of molecules, the gap in r²SCAN+rVV10 was typically 35 to 45% narrower than by G₀W₀ in our tests."], "values": {"r²SCAN_gap_without_the_coupling_eV": 6.29, "r²SCAN_gap_with_the_coupling_eV": 6.29, "valence_top_at": "zone-boundary point k = (0.5, 0, 0)", "conduction_bottom_at": "near k = (0.13, 0, −0.17)", "valence_spin_splitting_meV": 0, "valence_spin_splitting_coefficient_α_eV_Å": 0, "conduction_spin_splitting_meV": 0, "conduction_spin_splitting_coefficient_α_eV_Å": 0}, "structure": {"cell": {"a": 4.681, "b": 5.042, "c": 24.008, "beta": 93.04}, "sites": [["C", "4e", 0.0476, -0.0051, 0.1203], ["C", "4e", 0.1349, 0.2364, 0.5979], ["C", "4e", 0.143, 0.5168, 0.3305], ["C", "4e", 0.2278, 0.2519, 0.8089], ["C", "4e", 0.3215, 0.257, 0.5481], ["C", "4e", 0.4069, 0.5108, 0.0249], ["H", "4e", 0.0575, 0.6207, 0.9139], ["H", "4e", 0.0624, 0.1191, 0.9134], ["H", "4e", 0.0304, 0.6282, 0.2969], ["H", "4e", 0.036, 0.1348, 0.2953], ["H", "4e", 0.2396, 0.6193, 0.6329], ["H", "4e", 0.2082, 0.1281, 0.0149], ["H", "4e", 0.2477, 0.124, 0.6315], ["H", "4e", 0.2138, 0.6254, 0.0131], ["H", "4e", 0.3369, 0.6292, 0.3427], ["H", "4e", 0.3408, 0.1339, 0.3422], ["H", "4e", 0.5146, 0.1282, 0.0598], ["H", "4e", 0.4756, 0.1078, 0.2521], ["H", "4e", 0.4798, 0.1261, 0.442], ["O", "4e", 0.4087, 0.2169, 0.7634]], "relaxed_in": "r²SCAN+rVV10", "starting_structure": "a measured one from the Crystallography Open Database"}, "ground_state": {"method": "r²SCAN+rVV10", "program": "dft", "energy_above_hull_meV_per_atom": 64, "magnetic_order": "none"}, "notes_on_the_results": {"notes": ["Without the coupling, neither edge is a threefold level that lies clear of the other bands, so no split-off energy is given.", "The remaining notes are on the crystal's structure and ground state.", "Its volume ends 10% smaller than in the measured structure from which it began. The calculation leaves out thermal and zero-point expansion."]}, "run_times": {"this_property": ["r²SCAN single point, 2 runs (80 atoms): 7 s (25 k-points) and 12 s (84 k-points) on 16 vCPUs (AMD EPYC).", "r²SCAN single point with band energies, 2 runs (80 atoms, 25 k-points): 8 s (bands at 17 k-points) and 16 s (bands at 57 k-points) on 16 vCPUs (AMD EPYC).", "r²SCAN+SOC single point with band energies (80 atoms, 25 k-points, with a search for the band edges over many further k-points): 20 s on 16 vCPUs (Intel Xeon).", "Together these used 17 vCPU-minutes."]}}